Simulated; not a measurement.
{"formula": "Hg4TeSe3", "space_group": "Pmn2_1", "property": "band gap", "method": {"name": "HSE06, without phonons or spin–orbit coupling", "program": "dft", "known_error": "In our tests HSE06 closed several narrow gaps, of up to 0.3 eV, and an optical one of 0.75 eV. A zero can also be false where the real crystal has a lower symmetry."}, "notes": ["The calculation keeps the crystal's symmetry, so it could miss a gap that needs orbitals or charges to order, or atoms to pair.", "The remaining notes are on the crystal's structure and ground state.", "The ground state's band edges weren't searched for again with spin–orbit coupling, so its gap with that may be too wide. The ground state's two gaps alone don't show whether spin–orbit coupling has inverted the bands."], "caution": "Some of these results are doubtful; see the notes after them.", "structure": {"cell": {"a": 8.812, "b": 7.63, "c": 7.231}, "sites": [["Hg", "2a", 0, 0.1567, 0], ["Hg", "2a", 0, 0.8169, 0.4821], ["Hg", "4b", 0.2425, 0.661, 0.9761], ["Te", "2a", 0, 0.1645, 0.6102], ["Se", "2a", 0, 0.825, 0.1116], ["Se", "4b", 0.2473, 0.3343, 0.1078]], "relaxed_in": "r²SCAN+rVV10", "starting_structure": "a calculated one from the Alexandria database"}, "values": {"band_gap_eV": 0.0, "band_gap_with_spin_orbit_eV": null}, "ground_state": {"method": "r²SCAN+rVV10", "program": "dft", "energy_above_hull_meV_per_atom": 27, "band_gap_eV": 0.0, "band_gap_with_spin_orbit_eV": 0.05, "magnetic_order": "none"}, "notes_on_the_results": {"notes": ["The bands touch, cross or nearly do, so any gap is under 0.05 eV.", "The band edges aren't followed once the gap has closed, so how far the bands overlap or have crossed is unknown.", "With spin–orbit coupling a gap may open where bands touch or cross.", "HSE06 with spin–orbit coupling gave no result. The run with spin–orbit coupling didn't finish.", "The remaining notes are on the crystal's structure and ground state.", "The ground state's bands, in r²SCAN+rVV10, touch or overlap only slightly, and that functional can close a real gap."]}, "run_times": {"this_property": ["HSE06 single point with band energies (16 atoms, 36 k-points, bands at 1 k-point): 3.2 min on 32 vCPUs (Intel Xeon).", "HSE06+SOC single point with band energies (16 atoms, 36 k-points, bands at 1 k-point): 6.4 h on 8 vCPUs (AMD EPYC).", "HSE06+SOC single point with band energies, unfinished (16 atoms, 36 k-points, bands at 5 k-points): 10 h on 32 vCPUs (AMD EPYC).", "Together these used 373 vCPU-hours."]}}